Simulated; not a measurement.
{"formula": "BaRh2Ge4S6", "space_group": "Pbca", "property": "refractive index and optical absorption", "method": {"name": "r²SCAN by independent particles, moved to HSE06's gap, without excitons, local fields, phonons or spin–orbit coupling", "program": "dft", "known_error": "In our tests on 54 crystals with direct gaps over 1.2 eV, it missed the refractive index measured below the gap by 3% on average, while Abbe numbers were about a quarter too high, and absorption near the edge was often only half the measured."}, "notes": ["The onsets share the error of HSE06's gap. In our tests on 13 compounds of Ru, Rh or Os without moments, to which it gave under 2.3 eV, HSE06's gap was always wider than the measured one, by 0.35 eV on average.", "Coordinates of k are in the reciprocal axes of the conventional cell.", "The remaining notes are on the crystal's structure and ground state.", "The gap in r²SCAN is typically 20 to 30% too narrow, by our tests."], "caution": "Some of these results are doubtful; see the notes after them.", "values": {"refractive_index_at_long_wavelengths": 3.13, "electronic_permittivity": 9.83, "refractive_index_at_589_nm": 3.89, "refractive_index_at_589_nm_by_polarisation": {"along a": 4.22, "along b": 3.73, "along c": 3.7}, "birefringence_at_long_wavelengths": 0.137, "birefringence_at_589_nm": 0.526, "abbe_number": null, "onset_of_direct_absorption_at_1_per_μm_eV": 2.06, "onset_above_band_gap_eV": 0.0, "onset_of_direct_absorption_at_10_per_μm_eV": 2.4, "direct_absorption_at_589_nm_per_μm": 3.4, "efficiency_of_an_ideal_solar_cell_0.5_μm_thick_by_direct_absorption_percent": 21.3}, "structure": {"cell": {"a": 5.93, "b": 29.333, "c": 5.989}, "sites": [["Ba", "4a", 0, 0, 0], ["Rh", "8c", 0.0126, 0.2005, 0.4953], ["Ge", "8c", 0.0815, 0.6234, 0.9187], ["Ge", "8c", 0.1101, 0.6841, 0.3799], ["S", "8c", 0.0041, 0.5516, 0.0044], ["S", "8c", 0.0119, 0.1135, 0.9625], ["S", "8c", 0.1258, 0.2233, 0.8813]], "relaxed_in": "r²SCAN", "starting_structure": "a measured one from the Crystallography Open Database"}, "ground_state": {"method": "r²SCAN", "program": "dft", "energy_above_hull_meV_per_atom": 13, "magnetic_order": "none"}, "notes_on_the_results": {"notes": ["Every transition is moved up by 0.47 eV, which makes the least direct gap 2.06 eV, as in HSE06. That is also its band gap.", "The transition across r²SCAN's least direct gap, at a point near k = (0.4, 0, 0.4), is allowed: its Kane energy 2|p|²/m is 1.40 eV, as a mean over polarisations (3.3 along a, 0.00 along b and 0.94 along c). That is summed over the 2 transitions within about 0.03 eV of the lowest. Another strong transition lies only 0.15 eV higher, and isn't counted.", "Some polarisation reaches 1 per μm at 2.06 eV, and at 2.38 eV all of them do, a spread of 0.32 eV. By axis, it is first reached at 2.06 eV along a, 2.38 eV along b and 2.07 eV along c.", "Up to 9 eV, the mean ε₂, smoothed by 0.1 eV, has peaks of 12 at 3.3 eV and 11 at 5.9 eV.", "Light of 589 nm lies above the direct gap, so the index there is the real part of a complex one, which we haven't tested and which can change fast with the wavelength. The mean index rises by 0.6502 from 656 to 486 nm, for an Abbe number of 4.4, which doesn't count, since the crystal absorbs at or near those wavelengths.", "Sunlight (AM1.5G) offers 13.3 mA/cm² above the band gap of 2.06 eV, of which a film 500 nm thick on a mirror, with no reflection at its front, absorbs 13.2. With only the radiative loss of a perfect absorber with that gap, a film's efficiency would be 21.3%."]}, "run_times": {"this_property": ["HSE06 single point with band energies (52 atoms, 9 k-points, bands at 8 k-points): 2.7 min on 32 vCPUs (Intel Xeon).", "r²SCAN single point with independent-particle optics (52 atoms, 25 k-points, 531 bands, k·p interpolation between the k-points): 2.0 min on 16 vCPUs (AMD EPYC).", "r²SCAN single point with independent-particle optics (52 atoms, 25 k-points, 1 k-point for the optics, 142 empty bands): 62 s on 16 vCPUs (AMD EPYC).", "Together these used 2.3 vCPU-hours."]}}